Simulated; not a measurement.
{"formula": "Mg8Zr", "space_group": "I4/mmm", "property": "orbital make-up of the electronic states", "method": {"name": "r²SCAN, with Löwdin's projections of the states", "program": "our DFT code", "known_error": "In our tests on 61 crystals, our DFT code and VASP agreed within 0.05 eV on a centre and 1 point on a share nine times in ten, but another choice of orbitals often changes a share by 10 to 60% of itself, and typically moves a centre by 0.1 eV, or by 0.3 for an early metal's d and 0.7 for a metal's p."}, "notes": ["Our DFT code projects the states on free atoms' orbitals, made orthogonal by Löwdin's method, and our own script averages over energy, so counts and shares are approximate.", "A shell's centre is the mean energy of the middle 80% of its filled states, over all its element's atoms, and its marks are the means around their 10% and 90% points. Its count includes its share of the bonds, so a formally empty shell has one too.", "Energies are from the Fermi level, and states are counted down to −17 eV. A shell may have gaps between its marks, so its centre is a mean and needn't be a level. Weight in a distant band can pull a mark far out, and the centre too.", "Densities of states are of both spins, and are converged to about 5%, except beside narrow peaks and in dips. Those at the Fermi level are averaged over about 0.1 eV, so beside a steep edge they take in its tail."], "caution": "Some of these results are doubtful; see the notes after them.", "structure": {"cell": {"a": 10.61, "c": 3.56}, "sites": [["Mg", "8h", 0.3331, 0.3331, 0], ["Mg", "8i", 0.3282, 0, 0], ["Zr", "2a", 0, 0, 0]], "relaxed_in": "r²SCAN", "starting_structure": "a calculated one from the Alexandria database"}, "values": {"filled_shells": {"Zr 4d": {"electrons_per_atom": 3.9, "centre_eV": -1.13, "lower_mark_eV": -2.9, "upper_mark_eV": -0.2}}, "states_at_the_fermi_level_per_eV_per_atom": 0.55, "mean_states_per_eV_per_atom_in_ranges_from_the_fermi_level": {"−1.5 to 0 eV": 0.53, "−0.3 to 0 eV": 0.57, "0 to 0.3 eV": 0.47, "0 to 1.5 eV": 0.51}, "shares_at_the_fermi_level_percent": {"Zr 4d": 47, "the rest": 53}, "states_at_the_fermi_level_per_eV_per_atom_of_its_element": {"Zr 4d": 2.31}}, "ground_state": {"method": "r²SCAN", "program": "our DFT code", "energy_above_hull_meV_per_atom": 48, "magnetic_order": "none"}, "notes_on_the_results": {"notes": ["Within 1.5 eV of the Fermi level the density of states, per eV and atom and averaged over about 0.1 eV, is highest (0.78) at +0.75 eV. Within 1.5 eV of the Fermi level it is lowest (0.40) at +1.05 eV.", "The rest of the states lies in shells that aren't named, such as most elements' outer s, or in no orbital, as between the atoms. At the Fermi level it is so large that the named shells are a poor description. Most metals' empty p shells aren't projected on, so their neighbours' counts and shares take in part of that weight."]}, "run_times": {"this_property": ["Our DFT code, r²SCAN single point with density of states (9 atoms, 11×11×11 k-mesh, 19×19×19 k-mesh for the density of states): 31 s on 16 vCPUs (AMD EPYC)."]}}